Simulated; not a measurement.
{"formula": "MnTa2O6", "space_group": "P-31m", "property": "orbital make-up of the electronic states", "method": {"name": "r²SCAN+U (U = 1.7 eV on Mn), with Löwdin's projections of the states", "program": "our DFT code", "known_error": "In our tests on eleven compounds of Cr to Ni, VASP's U, which acts on other orbitals than our DFT code's, gave the d states 1 to 9 points more of the valence edge, in one made the lowest empty state another band's, and moved the d states' centre up by up to 0.4 eV and the anion's p down by up to 0.6 in the five where those were compared, while another choice of orbitals often changes a share by 10 to 60% of itself."}, "notes": ["Our DFT code projects the states on free atoms' orbitals, made orthogonal by Löwdin's method, and our own script averages over energy, so counts and shares are approximate.", "A shell's centre is the mean energy of the middle 80% of its filled states, over all its element's atoms, and its marks are the means around their 10% and 90% points. Its count includes its share of the bonds, so a formally empty shell has one too.", "What a shell has below the lowest energy that is counted, as in the 2s bands of N, O and F, is left out, so its count can be short.", "Energies are from the valence-band top, and states are counted down to −12 eV. A shell may have gaps between its marks, so its centre is a mean and needn't be a level. Weight in a distant band can pull a mark far out, and the centre too.", "The U lowers the filled states of the shell that it acts on and raises the empty ones, so these figures depend on its size.", "The shares of the highest filled and the lowest empty state are means over any states that are degenerate with them. Those within 0.3 eV can differ, since a flatter band nearby can outweigh that state.", "The rest of the states lies in shells that aren't named, such as most elements' outer s, or in no orbital, as between the atoms. Most metals' empty p shells aren't projected on, so their neighbours' counts and shares take in part of that weight.", "These states are calculated without spin–orbit coupling, which would split Ta 5d.", "The remaining notes are on the crystal's structure and ground state.", "In our tests on oxides of divalent Mn or Ni, the gap in r²SCAN with a U was mostly too narrow, by up to 1.8 eV.", "r²SCAN+U can choose the wrong magnetic order, or give one to a crystal that really has none."], "structure": {"cell": {"a": 5.224, "c": 4.606}, "sites": [["Mn", "1a", 0, 0, 0], ["Ta", "2d", "1/3", "2/3", 0.5], ["O", "6k", 0.3571, 0, 0.2702]], "relaxed_in": "r²SCAN+U (U = 1.7 eV on Mn)", "starting_structure": "a calculated one from the Alexandria database"}, "values": {"filled_shells": {"Mn 3d": {"electrons_per_atom": 5.1, "centre_eV": -1.96, "lower_mark_eV": -4.3, "upper_mark_eV": -0.2}, "Ta 5d": {"electrons_per_atom": 2.3, "centre_eV": -4.55, "lower_mark_eV": -5.8, "upper_mark_eV": -2.2}, "O 2p": {"electrons_per_atom": 4.9, "centre_eV": -3.22, "lower_mark_eV": -5.4, "upper_mark_eV": -1.3}}, "shares_within_0.3_eV_of_the_valence_band_top_percent": {"Mn 3d": 50, "O 2p": 42, "Ta 5d": 4, "the rest": 4}, "shares_within_0.3_eV_of_the_conduction_band_bottom_percent": {"Ta 5d": 69, "O 2p": 21, "Mn 3d": 3, "the rest": 7}, "shares_of_the_highest_filled_state_percent": {"Mn 3d": 48, "O 2p": 45, "Ta 5d": 3, "the rest": 3}, "shares_of_the_lowest_empty_state_percent": {"Ta 5d": 66, "O 2p": 19, "Mn 3d": 4, "the rest": 11}}, "ground_state": {"method": "r²SCAN+U", "program": "our DFT code", "energy_above_hull_meV_per_atom": 63, "magnetic_order": "antiferromagnetic"}, "notes_on_the_results": {"notes": ["The remaining notes are on the crystal's structure and ground state.", "The crystal lies 63 meV per atom above another structure of this formula, a measured one (COD 8103683) in space group Pbcn."]}, "run_times": {"this_property": ["Our DFT code, r²SCAN+U single point with density of states (18 atoms, 108 k-points, 864-point k-mesh for the density of states, spin-polarised): 24 s on 16 vCPUs (Intel Xeon)."]}}